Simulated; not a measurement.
{"property": "capture of carriers at a defect's level", "host": "SiGe, ordered as zinc blende (the real alloy is random)", "formula": "SiGe", "space_group": "F-43m", "defect": "Pd on a site of Si", "symbol": "Pd_Si", "level": "(0/-1)", "series": ["Capture at the levels of Pd_Si in SiGe, ordered as zinc blende (the real alloy is random)", "Capture at the (0/-1) level of Pd_Si in SiGe, ordered as zinc blende (the real alloy is random), alone and with a neighbouring defect", "Capture at the (0/-1) level of defects on a site of Si in SiGe, ordered as zinc blende (the real alloy is random)", "Capture at the (0/-1) level of Pd on a group-IV site, in several hosts"], "method": "Every value is calculated by DFT, and not measured, in our plane-wave PAW DFT code. Each is under its method's name: the screened hybrid HSE06; DD-r²SCAN, which is r²SCAN with a share of 1/ε∞ = 0.081 of unscreened exact exchange; the middle-range hybrid HISS; or plain r²SCAN, whose gap is too narrow. The cell has 216 sites, on r²SCAN's lattice, with a shifted 2×2×2 k-mesh and smooth cutoffs centred on 360 eV (HSE06 and HISS) and 390 eV (DD-r²SCAN and r²SCAN). The defect's runs and the band edges take large frozen cores for Ge. Each charge's start came from a search of many sites, shapes and spins in r²SCAN and HSE06. HSE06 relaxed those starts. To find two states that a downhill path joins, one charge's structure is then given the other charge and relaxed. Each method relaxed both states at those spins, and followed each along the line through the minima, with closed shells kept unpolarised. Lower electronic states were searched for at both minima's structures, and not at the other points. The points take a looser SCF tolerance than the default, which moved a test's energy by under 0.2 meV. Where the carrier leaves its orbital on the defect, the difference of the two curves is extended as a straight line. Levels have Kumagai and Oba's correction (Phys. Rev. B 89, 195205), and count from that method's own band edges. Cross-sections follow Alkauskas, Yan and Van de Walle (Phys. Rev. B 90, 075202), on each method's anharmonic curves. All take HSE06's electron–phonon coupling with the bands within 26 meV of the edge, uncorrected for the cell's charge, and a point charge's Sommerfeld factor at HSE06's harmonic mean mass. That analysis is by our own code. There is no spin–orbit coupling, dispersion term, vibrational entropy or narrowing of the gap by vibrations.", "lab_check": {"result": "This kind missed most of the marks that were set before it was compared with measurements. Only its levels passed. The figures are HSE06's, mostly for Si, Ge and GaN, and no gate oxide or silicon nitride was checked.", "levels": "Passed in HSE06 and DD-r²SCAN, and missed in the other two. 55 of 57 were found, and missed by 0.13 eV on average (10% of the gap), and by up to 0.67. DD-r²SCAN's missed by 0.13, HISS's by 0.18 and r²SCAN's by 0.28. Differences within a host missed by 0.14 eV, which is 90% of their mean size, though those over 0.2 eV had the right sign in 93% of pairs. The only three in oxides (Ga₂O₃ and ZnO) were all about 0.4 eV too shallow (34 to 71% of their depth). HSE06's gaps of GaN and AlN are 8% too narrow, and the other hybrids' 5 to 16% too wide. Oxides' gaps may be further off.", "relaxation_energies": "Missed. 20 were too large by 0.17 eV on average (53% of the measured mean), as an offset and not a factor, and the other hybrids' were larger still. In GaN about 0.07 eV of that comes from how the measured ones are defined. Changes within a host were good to 28%, and those over 0.1 eV had the right sign in 96% of pairs. Ten phonon energies were 37% too low, largely as they leave out the ions beyond the cell.", "light": "Missed. All 16 energies were too low, by 0.45 eV on average (17%; DD-r²SCAN's missed by 12% and HISS's by 11%) and by up to 1.3 in ZnO, though changes over 0.2 eV within a host all had the right sign. Ten widths in GaN were within 11% on average, but their order was unreliable.", "cross_sections": "Missed badly. 30 of 44 got a value. The 16 that release under three times their relaxation energy were off by a median factor of 10, and by up to 10⁵. The other 14 were off by a median factor of about 6,000, and by up to 10¹⁰ or more, nearly all too low, as were all 7 at attractive centres.", "barriers": "Missed. The cross-sections' own had a value for only 11, which missed by 0.02 eV on average, or as much as their size. Of the 16 classical barriers on the curves, 8 were under 0.1 eV, and the rest were 0.12 to 2.3 eV. So a high barrier or a small cross-section here doesn't show that the real capture is slow."}, "known_error": "A random sample, of 69 levels of 25 defects, was repeated in HSE06 in a cell about twice as large, at one k-point. In gaps over 2 eV the levels moved by 0.3% of the gap on average, the relaxation energies by 1.5% of their mean and the barriers by 5% of theirs. In narrower gaps those were 1.3%, 7% and 27%, the last mostly in a few cases. Cross-sections typically moved under twofold, but at worst by over 10⁵ (in Ge). By the later, fuller set of those repeats, about one in nine distances between the minima, and one in seven Huang–Rhys factors, moved by 10% or more. Searching 26 crossings in all coordinates changed their barriers by about 20% of their mean, and lowered 5 by over 0.1 eV. In a small cell, VASP's HSE06 repeated 172 sums of the two relaxation energies to 0.3% of their mean in the wider gaps, and to 0.5% in the narrower. In one more it ended in another electronic state, and was 55% higher. A barrier that rests on an extended curve is rough. Searching 47 defects again, with three times the random moves, found a state that was over 0.1 eV lower at 5 of their 154 stable charges (3%), all in oxides.", "definitions": "Q is the mass-weighted distance along the straight line from the higher charge's minimum (x = 0) to the lower's (x = 1). A charge's relaxation energy is its energy at the other's structure above its own minimum. Its phonon energy is from the cell's curvature along Q about that minimum, and its Huang–Rhys factor counts the phonons in its relaxation. A barrier on the curves is the least classical energy at which the two states meet, with the carrier at its band's edge. Tunnelling or a crossing off the line can make a real activation energy far lower, and a repulsive centre's field adds to it. Marcus's is (released − λ)²/4λ, for the mean relaxation energy λ, where the two are within twofold. A capture is inverted if it releases more than the final charge's relaxation energy. Light's energies are vertical ones, between the level and that band's edge. They're given where they lie in the gap and both charges keep the carrier on the defect, and don't show that it glows. A width is at half height, for a Gaussian. It takes one vibration along the line for all those in the cell, and so is narrower than they would give wherever soft and stiff ones both take part. A cross-section is for direct capture by many phonons alone, into one final structure, and is the coefficient over √(3kT/m), with the density-of-states mass. It leaves out capture through excited or hydrogen-like states, other vibrations, Auger capture and light, so a real one can be far larger. The carrier is taken to be in its band, though many oxides trap holes by themselves. A host's atom between the sites, with an empty site beside it, has sometimes just swung aside by about 1 Å, with its bonds whole. A small v is a vacancy.", "notes_with_values_in_HSE06_unless_they_name_another_method": ["Some of these results are doubtful; see the notes after them."], "band_gap_eV": {"HSE06": 1.09, "DD-r²SCAN": 1.1, "HISS": 1.35, "r²SCAN": 0.77}, "level_above_valence_band_eV": {"HSE06": 0.72, "DD-r²SCAN": 0.7, "HISS": 0.85, "r²SCAN": 0.57}, "distance_between_the_minima_u½Å": {"HSE06": 5.25, "DD-r²SCAN": 4.78, "HISS": 4.99, "r²SCAN": 4.48}, "longest_move_of_an_atom_Å": {"HSE06": 0.22, "DD-r²SCAN": 0.2, "HISS": 0.21, "r²SCAN": 0.19}, "states": [{"charge": 0, "net_spin_μB": 0, "structure_in_HSE06": "One Pd lies on a 4-fold site of Si, with 4 Ge at 2.42 Å.", "relaxation_energy_eV": {"HSE06": 0.16, "DD-r²SCAN": 0.16, "HISS": 0.17, "r²SCAN": 0.15}, "phonon_energy_meV": {"HSE06": 11, "DD-r²SCAN": 11, "HISS": 12, "r²SCAN": 10}, "Huang_Rhys_factor": {"HSE06": 15.0, "DD-r²SCAN": 14.0, "HISS": 15.0, "r²SCAN": 15.0}}, {"charge": -1, "net_spin_μB": 1, "structure_in_HSE06": "One Pd lies on a 4-fold site of Si, with 4 Ge at 2.37 to 2.43 Å.", "relaxation_energy_eV": {"HSE06": 0.14, "DD-r²SCAN": 0.13, "HISS": 0.16, "r²SCAN": 0.07}, "phonon_energy_meV": {"HSE06": 9, "DD-r²SCAN": 9, "HISS": 10, "r²SCAN": 8}, "Huang_Rhys_factor": {"HSE06": 16.0, "DD-r²SCAN": 14.0, "HISS": 17.0, "r²SCAN": 8.2}}], "electron_capture": {"reaction": "Pd_Si(0) + e⁻ → Pd_Si(-1)", "centre": "neutral", "energy_released_eV": {"HSE06": 0.37, "DD-r²SCAN": 0.4, "HISS": 0.5, "r²SCAN": 0.2}, "barrier_rests_on_an_extended_curve_in": "HSE06, DD-r²SCAN and r²SCAN", "barrier_on_the_curves_eV": {"HSE06": 0.17, "DD-r²SCAN": 0.28, "HISS": "not found, as the level stops moving", "r²SCAN": "0.1 to 0.5, by where the extension begins"}, "Marcus's_barrier_eV": {"HSE06": 0.08, "DD-r²SCAN": 0.12, "HISS": 0.17}, "emitted_light_eV": {"HSE06": 0.23, "DD-r²SCAN": 0.27, "HISS": 0.34, "r²SCAN": 0.13}, "its_width_at_0_K_eV": {"HSE06": 0.07, "DD-r²SCAN": 0.07}, "absorbed_light_that_frees_the_carrier_eV": {"HSE06": 0.53, "DD-r²SCAN": 0.56, "HISS": 0.68, "r²SCAN": 0.35}, "direct_multiphonon_cross_section_at_300_K_cm²": {"HSE06": 3e-18, "DD-r²SCAN": 1.6e-19}, "its_range_among_the_hybrids_in_decades": 1.3, "in_HSE06": {"coupling_eV_per_u½Å": 0.0032, "coupling_taken_at": "Pd_Si(0)", "Sommerfeld_factor_at_300_K": 1.0, "coefficient_at_300_K_cm³_per_s": 6.1e-11, "cross_section_cm²": {"150 K": 9.4e-20, "450 K": 1.3e-17}, "its_activation_energy_near_300_K_eV": 0.11}}, "hole_capture": {"reaction": "Pd_Si(-1) + h⁺ → Pd_Si(0)", "centre": "attractive", "energy_released_eV": {"HSE06": 0.72, "DD-r²SCAN": 0.7, "HISS": 0.85, "r²SCAN": 0.57}, "barrier_rests_on_an_extended_curve_in": "r²SCAN", "barrier_on_the_curves_eV": {"HSE06": "not found, as the level stops moving", "DD-r²SCAN": "not found, as the level stops moving", "HISS": "not found, as the level stops moving", "r²SCAN": 0.76}, "Marcus's_barrier_eV": {"HSE06": 0.53, "DD-r²SCAN": 0.55, "HISS": 0.69}, "emitted_light_eV": {"HSE06": 0.56, "DD-r²SCAN": 0.54, "HISS": 0.67, "r²SCAN": 0.42}, "absorbed_light_that_frees_the_carrier_eV": {"HSE06": 0.86, "DD-r²SCAN": 0.82, "HISS": 1.01, "r²SCAN": 0.64}, "doubts_on_the_cross_section": "An attractive centre often captures much faster through its hydrogen-like states.", "direct_multiphonon_cross_section_at_300_K_cm²": {"r²SCAN": 9.2e-23}, "in_HSE06": {"coupling_eV_per_u½Å": 0.011, "coupling_taken_at": "Pd_Si(0)", "Sommerfeld_factor_at_300_K": 5.4}}, "agreement_between_methods": {"the_level_lies": {"in the gap's upper half": "HSE06, DD-r²SCAN, HISS and r²SCAN"}, "the_electron's_capture_is": {"inverted": "HSE06, DD-r²SCAN, HISS and r²SCAN"}, "the_hole's_capture_is": {"inverted": "HSE06, DD-r²SCAN, HISS and r²SCAN"}, "range_of_λ_among_the_hybrids_as_percent_of_its_mean": 17}, "atoms_in_HSE06": {"orbital_that_takes_the_carrier": "By Löwdin's projections at x = 0.5 and one k-point, which can make like atoms differ, it has 14% on Ge4 (mostly p), 13% on Pd1 (mostly d), 11% on Ge1 (mostly p), 9% on Ge2 (mostly p) and 7% on Ge3 (mostly p), and 10% on the half of the atoms that is furthest from the defect.", "bonds_and_near_distances_that_change_most_Å_from_0_to_-1": ["Si3–Ge3 2.375 → 2.330", "Ge1–Si2 2.375 → 2.330", "Ge3–Pd1 2.417 → 2.375", "Ge1–Pd1 2.416 → 2.375", "Ge2–Si4 2.375 → 2.416", "Si1–Ge3 2.457 → 2.415"], "columns": "atom | place at x = 0, in Å from the defect's middle | move to x = 1, in Å | moments at x = 0 and 1, in μB", "nearest_atoms": ["Pd1 | 0.00 0.00 0.00 | 0.00 0.00 -0.22 | 0.00 0.23", "Ge1 | 1.31 1.54 -1.31 | 0.20 -0.03 0.07 | 0.00 0.01", "Ge2 | 1.31 -1.54 1.32 | 0.04 0.19 -0.05 | 0.00 0.13", "Ge3 | -1.32 -1.54 -1.31 | -0.20 0.03 0.06 | 0.00 0.01", "Ge4 | -1.32 1.54 1.31 | -0.04 -0.19 -0.05 | 0.00 0.13", "Si1 | -2.68 -0.03 -2.68 | -0.08 -0.02 -0.03 | 0.00 0.01", "Si2 | 2.79 2.84 0.02 | 0.10 0.05 0.00 | 0.00 0.00", "Si3 | -2.79 -2.84 0.02 | -0.10 -0.05 0.00 | 0.00 0.00", "Si4 | -0.02 -2.84 2.79 | 0.02 0.10 -0.08 | 0.00 0.01"]}, "curves_in_HSE06": {"columns": "x | Q in u½Å | the cell's energy in eV above its own minimum, of Pd_Si(0) | of Pd_Si(-1). Brackets mark a point that the curve leaves out, as one charge's electrons are changing their state there or before it, and a dash one that wasn't obtained.", "points": ["-2.30 | -12.08 | 2.591 | –", "-1.71 | -8.97 | 1.402 | –", "-1.15 | -6.06 | 0.617 | –", "-0.66 | -3.44 | 0.188 | (0.322)", "0.00 | 0.00 | 0.000 | 0.143", "0.25 | 1.31 | 0.021 | 0.072", "0.50 | 2.62 | 0.073 | 0.034", "0.75 | 3.94 | 0.135 | 0.011", "1.00 | 5.25 | 0.160 | 0.000", "1.96 | 10.31 | 0.374 | 0.348", "2.24 | 11.78 | 0.600 | 0.606", "2.83 | 14.88 | (1.343) | 1.400", "3.46 | 18.14 | (2.501) | 2.587"]}, "host_crystal": {"primitive_cell_Å": ["2.7734 -2.7734 0.0000", "-2.7734 0.0000 -2.7734", "2.7734 2.7734 0.0000"], "supercell_matrix": [[3, 6, 3], [3, 0, 3], [3, 0, -3]], "nearest_image_Å": 16.6, "means_over_directions_in_HSE06": {"optical_permittivity": 12.37, "static_permittivity": 12.4}, "masses_of_one_band_and_valley_in_HSE06": {"electron": {"density_of_states": 0.33, "harmonic_mean": 0.26}, "hole": {"density_of_states": 0.46, "harmonic_mean": 0.16}}}, "notes_on_the_results": {"notes_with_values_in_HSE06_unless_they_name_another_method": ["The search for starts, in HSE06 or r²SCAN, met a state a little under its own lowest Pd_Si(0), at this charge or another, in which the host had rearranged further or another defect had formed. That state wasn't taken as a start.", "In the search for starts Pd_Si(0) had another spin within 0.1 eV, so its spin is undecided.", "The search's lowest Pd_Si(-1) in HSE06 had three unpaired electrons. A distorted one with a single unpaired electron was chosen by hand instead, as the likelier real state.", "In HSE06, DD-r²SCAN and HISS the level stops moving along the line before it reaches the valence band. An excited state, which an extended curve may follow, or other motions could still take it there, so this doesn't show that holes are captured slowly.", "In DD-r²SCAN, HISS and r²SCAN the carrier changes its orbital on the defect between the minima. The curves keep to one orbital, so barriers beyond that change are less sure.", "In HISS the level stops moving along the line before it reaches the conduction band. An excited state, which an extended curve may follow, or other motions could still take it there, so this doesn't show that electrons are captured slowly.", "In r²SCAN the range of the electron's barrier includes an extension from a point at which two orbitals seem to mix, which tends to be too high."]}, "run_times": ["HSE06 relaxation and search for lower electronic states in our DFT code, 3 runs (216 atoms): 45 to 71 s each on one H200.", "HSE06 in our DFT code: both charges' relaxations, the points of both curves, and the searches for lower electronic states (216 atoms): 373 s on one H200.", "HSE06 relaxation of the perfect supercell, and band edges in the primitive cell, in our DFT code (216 atoms): 20 s on one H200.", "HSE06 electron–phonon couplings with the band edges in our DFT code (216 atoms): 115 s on one H200.", "DD-r²SCAN in our DFT code: both charges' relaxations, the points of both curves, and the searches for lower electronic states (216 atoms): 554 s on one H200.", "DD-r²SCAN relaxation of the perfect supercell, and band edges in the primitive cell, in our DFT code (216 atoms): 28 s on one H200.", "HISS in our DFT code: both charges' relaxations, the points of both curves, and the searches for lower electronic states (216 atoms): 458 s on one H200.", "HISS relaxation of the perfect supercell, and band edges in the primitive cell, in our DFT code (216 atoms): 24 s on one H200.", "r²SCAN in our DFT code: both charges' relaxations, the points of both curves, and the searches for lower electronic states (216 atoms): 2,707 s on 32 vCPUs (AMD EPYC).", "r²SCAN relaxation of the perfect supercell, and band edges in the primitive cell, in our DFT code (216 atoms): 45 s on 32 vCPUs (AMD EPYC)."]}